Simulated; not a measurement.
{"formula": "Ti2Co6C", "space_group": "Fm-3m", "property": "magnetic moments under pressure", "method": {"name": "r²SCAN, from cells of slightly less and more volume with the shape and atoms relaxed, at 0 K", "program": "dft", "known_error": "In our tests of r²SCAN on three strongly magnetic metals, the net moment's fall with pressure was within 12% of the measured one in two of them, but three times too small in YFe₂, and in 29 crystals whose d ln m/d ln V was 1 or more, another meta-GGA found no magnetic order in half, and typically differed by a factor of two in the rest."}, "notes": ["The remaining notes are on the crystal's structure and ground state.", "r²SCAN puts the magnetic metals Cr, Fe and Co too low in energy beside many of their compounds, so one that has been made can seem unstable, most of all where that element is among its competing phases.", "r²SCAN can give a metal moments that are too large, or that the real one lacks, and can choose the wrong order."], "structure": {"cell": {"a": 7.241}, "sites": [["Ti", "8c", 0.25, 0.25, 0.25], ["Co", "24e", 0.2566, 0, 0], ["C", "4a", 0, 0, 0]], "relaxed_in": "r²SCAN", "starting_structure": "a calculated one, made by putting other elements into a structure from the Materials Project or the Crystallography Open Database and relaxing it with the learned potential PET-OMat"}, "values": {"log_moment_slope_with_log_volume": 1.88, "hydrostatic_bulk_modulus_GPa": 243}, "ground_state": {"method": "r²SCAN", "program": "dft", "energy_above_hull_meV_per_atom": 106, "magnetic_order": "ferrimagnetic"}, "notes_on_the_results": {"notes": ["With 2% less and more volume (steps of 0.02 in ln V), and the shape and atoms relaxed, in the same magnetic order, the pressure changes by +5.10 and −4.63 GPa, which is a bulk modulus of 243 GPa.", "The integral of the spin density's size, which is 0.54 μB per atom, changes by −3.52% when squeezed and by +4.00% when stretched, so d ln m/d ln V is 1.88. The net moment changes by −0.009 and +0.015 μB per formula unit."]}, "run_times": {"this_property": ["r²SCAN relaxation in a fixed cell, 3 runs (9 atoms, 1,024 k-points, spin-polarised): from 8 s (1 step) to 12 s (3 steps) on 16 vCPUs (AMD EPYC), summing to 29 s."]}}